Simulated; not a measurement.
{"formula": "Ni5MnSe8", "space_group": "F-43m", "property": "band gap", "method": {"name": "HSE06, without phonons or spin–orbit coupling", "program": "dft", "known_error": "In our tests HSE06 left no gap in two magnets that are measured to have one of about 1 eV or more."}, "notes": ["The calculation keeps the crystal's symmetry, so it could miss a gap that needs orbitals or charges to order, or atoms to pair.", "The remaining notes are on the crystal's structure and ground state.", "Without a U, r²SCAN can turn an insulating sulfide or selenide with moments into a metal, as r²SCAN did GaV₄S₈ in our tests, though most such metals had no gap in HSE06 either.", "r²SCAN can give a metal moments that are too large, or that the real one lacks, and can choose the wrong order."], "structure": {"cell": {"a": 10.122}, "sites": [["Ni", "4a", 0, 0, 0], ["Ni", "16e", 0.6256, 0.6256, 0.6256], ["Mn", "4c", 0.25, 0.25, 0.25], ["Se", "16e", 0.387, 0.387, 0.387], ["Se", "16e", 0.8664, 0.8664, 0.8664]], "relaxed_in": "r²SCAN", "starting_structure": "a calculated one from the Alexandria database"}, "values": {"band_gap_eV": 0.0}, "ground_state": {"method": "r²SCAN", "program": "dft", "energy_above_hull_meV_per_atom": 37, "band_gap_eV": 0.0, "magnetic_order": "ferrimagnetic"}, "notes_on_the_results": {"notes": ["Neither spin has a gap at the Fermi level in HSE06."]}, "run_times": {"this_property": ["HSE06 single point with band energies, 2 runs (14 atoms, 4×4×4 k-mesh, bands at 2 k-points, spin-polarised): 4.8 to 10 min each on 16 vCPUs (Intel Xeon).", "PBEsol+U single point, 6 runs (14 atoms, 2×2×2 k-mesh, spin-polarised): 12 to 58 s each on 4 vCPUs (Intel Xeon), summing to 3.4 min.", "PBEsol+U search for the lowest filling of the orbitals (14 atoms, 2×2×2 k-mesh, spin-polarised, light settings): 37 s on 4 vCPUs (Intel Xeon).", "Together these used 4.3 vCPU-hours."]}}